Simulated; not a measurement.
{"formula": "CsLiZnCl4", "space_group": "P2_1/m", "property": "electric field gradients and quadrupole couplings", "method": {"name": "r²SCAN+rVV10", "program": "dft", "known_error": "In our tests on 74 crystals, 83 quadrupole couplings of various elements lay typically 10% from the measured ones, and within 25% four times in five, though small ones can be far off."}, "notes": ["The gradients are for atoms at rest. Vzz is the tensor's principal value of largest size. A coupling is the size of eQVzz/h, for the isotope's tabulated quadrupole moment Q (Stone, IAEA, INDC(NDS)-0833, 2021). A site's number counts its element's sites in the structure's order.", "The remaining notes are on the crystal's structure and ground state.", "The gap of a halide in r²SCAN+rVV10 is typically 25 to 35% too narrow, by our tests."], "caution": "Some of these results are doubtful; see the notes after them.", "structure": {"cell": {"a": 5.893, "b": 7.028, "c": 9.221, "beta": 105.73}, "sites": [["Cs", "2e", 0.2418, 0.25, 0.3947], ["Li", "2e", 0.6241, 0.25, 1.0053], ["Zn", "2e", 0.1247, 0.25, 0.8033], ["Cl", "2e", 0.0254, 0.25, 0.0194], ["Cl", "2e", 0.8254, 0.25, 0.5944], ["Cl", "4f", 0.3807, 0.0041, 0.8014]], "relaxed_in": "r²SCAN+rVV10", "starting_structure": "a calculated one from the Alexandria database"}, "values": {"sites": {"Cs": {"Vzz_1e21_V_per_m2": -2.07, "asymmetry": 0.17, "isotope": "133Cs", "quadrupole_coupling_size_MHz": 0.172, "highest_NQR_line_MHz": 0.037}, "Li": {"Vzz_1e21_V_per_m2": -0.021, "asymmetry": 0.99, "isotope": "7Li", "quadrupole_coupling_size_MHz": 0.02, "highest_NQR_line_MHz": 0.012}, "Zn": {"Vzz_1e21_V_per_m2": 2.64, "asymmetry": 0.59, "isotope": "67Zn", "quadrupole_coupling_size_MHz": 7.79, "highest_NQR_line_MHz": 2.2}, "Cl1": {"Vzz_1e21_V_per_m2": 11.8, "asymmetry": 0.53, "Vzz_axis": "towards a neighbouring Zn", "isotope": "35Cl", "quadrupole_coupling_size_MHz": 23.4, "highest_NQR_line_MHz": 12.2}, "Cl2": {"Vzz_1e21_V_per_m2": 11.0, "asymmetry": 0.16, "Vzz_axis": "towards a neighbouring Zn", "isotope": "35Cl", "quadrupole_coupling_size_MHz": 21.7, "highest_NQR_line_MHz": 10.9}, "Cl3": {"Vzz_1e21_V_per_m2": 8.79, "asymmetry": 0.11, "Vzz_axis": "towards a neighbouring Zn", "isotope": "35Cl", "quadrupole_coupling_size_MHz": 17.4, "highest_NQR_line_MHz": 8.7}}}, "ground_state": {"method": "r²SCAN+rVV10", "program": "dft", "energy_above_hull_meV_per_atom": 29, "magnetic_order": "none"}, "notes_on_the_results": {"notes": ["By Löwdin's projections, Cl1's p orbital along the axis of Vzz holds 1.79 electrons, and the two across it 1.94 each on average; Cl2's p orbital along the axis of Vzz holds 1.77 electrons, and the two across it 1.89 each on average; Cl3's p orbital along the axis of Vzz holds 1.81 electrons, and the two across it 1.92 each on average. These counts move charge from anions to cations, so they compare only between sites with like neighbours, and to about 0.03 electron. In our tests an imbalance of under 0.2 electron followed the gradient poorly.", "Where the asymmetry is near 1, Vzz's sign and axis say little."]}, "run_times": {"this_property": ["r²SCAN+rVV10 single point with electric field gradients (14 atoms, 112 k-points): 13 s on 16 vCPUs (Intel Xeon).", "r²SCAN+rVV10 single point (14 atoms, 112 k-points): 15 s on 16 vCPUs (Intel Xeon).", "Together these used 7.5 vCPU-minutes."]}}